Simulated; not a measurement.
{"formula": "La5Co2Te2", "space_group": "Cmcm", "property": "electric field gradients and quadrupole couplings", "method": {"name": "r²SCAN+rVV10", "program": "dft", "known_error": "In our tests on 74 crystals, none a known magnet or with a U, 83 quadrupole couplings lay typically 10% from the measured ones, but small ones can be far off, and in four salts with nearly degenerate d orbitals Fe's Mössbauer splittings were mostly 1.6 to 3 times too large."}, "notes": ["The gradients are for atoms at rest. Vzz is the tensor's principal value of largest size. A coupling is the size of eQVzz/h, for the isotope's tabulated quadrupole moment Q (Stone, IAEA, INDC(NDS)-0833, 2021). A site's number counts its element's sites in the structure's order.", "Spin–orbit coupling is left out, which can move the gradients at and beside Te. In our tests it moved some heavy elements' by next to nothing, and Bi's in Bi₂Se₃ by over half.", "At La1, La2, La3 and Te, a coarser mesh of k-points may change the gradient by up to a quarter, or by 0.04 × 10²¹ V/m² where it is small.", "The gradients are those of the magnetic state, whose order, uneven filling of the orbitals or slight distortion can give a site a gradient or an asymmetry that the structure's symmetry forbids. Where it makes a site's atoms differ, the largest is given. An NQR line leaves out the hyperfine field of that order, which would split it.", "The remaining notes are on the crystal's structure and ground state.", "r²SCAN+rVV10 can give a metal moments that are too large, or that the real one lacks, and can choose the wrong order."], "caution": "Some of these results are doubtful; see the notes after them.", "values": {"sites": {"La1": {"Vzz_1e21_V_per_m2": -2.31, "asymmetry": 0.06, "isotope": "139La", "quadrupole_coupling_size_MHz": 11.5, "highest_NQR_line_MHz": 2.47}, "La2": {"Vzz_1e21_V_per_m2": -8.82, "asymmetry": 0.25, "isotope": "139La", "quadrupole_coupling_size_MHz": 43.9, "highest_NQR_line_MHz": 9.35}, "La3": {"Vzz_1e21_V_per_m2": 7.54, "asymmetry": 0.78, "isotope": "139La", "quadrupole_coupling_size_MHz": 37.5, "highest_NQR_line_MHz": 7.52}, "Co1": {"Vzz_1e21_V_per_m2": -1.57, "asymmetry": 0.1, "Vzz_axis": "along b", "isotope": "59Co", "quadrupole_coupling_size_MHz": 16.0, "highest_NQR_line_MHz": 3.42}, "Co2": {"Vzz_1e21_V_per_m2": -2.67, "asymmetry": 1.0, "isotope": "59Co", "quadrupole_coupling_size_MHz": 27.2, "highest_NQR_line_MHz": 5.19}, "Te": {"Vzz_1e21_V_per_m2": 3.5, "asymmetry": 0.64}}}, "structure": {"cell": {"a": 4.121, "b": 16.168, "c": 15.629}, "sites": [["La", "4c", 0, 0.1026, 0.25], ["La", "8f", 0, 0.2454, 0.6233], ["La", "8f", 0, 0.4591, 0.1206], ["Co", "4c", 0, 0.3286, 0.25], ["Co", "4c", 0, 0.8924, 0.25], ["Te", "8f", 0, 0.1137, 0.0398]], "relaxed_in": "r²SCAN+rVV10", "starting_structure": "a guess, made by putting other elements into another crystal's structure, and relaxing or resizing it with learned potentials"}, "ground_state": {"method": "r²SCAN+rVV10", "program": "dft", "energy_above_hull_meV_per_atom": 54, "magnetic_order": "antiferromagnetic"}, "notes_on_the_results": {"notes": ["At Co1, a coarser mesh of k-points changes the gradient by 7%.", "By Löwdin's projections, Co1's d orbitals hold 7.78 electrons, and dxy + dx²−y² − (dxz + dyz)/2 − dz² is −0.05, with z along the axis of Vzz; Co2's d orbitals hold 7.79 electrons, and dxy + dx²−y² − (dxz + dyz)/2 − dz² is −0.10, with z along the axis of Vzz. These counts move charge from anions to cations, so they compare only between sites with like neighbours, and to about 0.03 electron. A positive imbalance makes Vzz more positive, but uneven p orbitals, which aren't counted, often outweigh it.", "Where the asymmetry is near 1, Vzz's sign and axis say little."]}, "run_times": {"this_property": ["r²SCAN+rVV10 single point with electric field gradients, 2 runs (36 atoms, spin-polarised): 5.4 min (126 k-points) and 8.0 min (56 k-points) on 16 vCPUs.", "r²SCAN+rVV10 single point (36 atoms, 96 k-points, spin-polarised): 14 min on 16 vCPUs (Intel Xeon).", "Together these used 7.3 vCPU-hours."]}}